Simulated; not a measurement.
{"formula": "C11H15N5O6", "space_group": "P2_1", "property": "band gap", "method": {"name": "HSE06, without phonons or spin–orbit coupling, but for the values that name the coupling", "program": "dft", "known_error": ""}, "notes": ["Coordinates of k are in the reciprocal axes of the conventional cell."], "values": {"band_gap_eV": 2.85, "gap_type": "direct", "valence_top_at": "zone-boundary point k = (0.5, 0, 0)", "conduction_bottom_at": "zone-boundary point k = (0.5, 0, 0)", "least_direct_gap_eV": 2.85, "band_gap_with_spin_orbit_eV": 2.85}, "structure": {"cell": {"a": 4.638, "b": 7.373, "c": 18.569, "beta": 95.08}, "sites": [["C", "2a", 0.0103, 0, 0.3402], ["C", "2a", 0.011, 0.1425, 0.1618], ["C", "2a", 0.0515, 0.0691, 0.6572], ["C", "2a", 0.0794, 0.4159, 0.0956], ["C", "2a", 0.1462, 0.8712, 0.3969], ["C", "2a", 0.1658, 0.3068, 0.1553], ["C", "2a", 0.1834, 0.9587, 0.2762], ["C", "2a", 0.1954, 0.3776, 0.821], ["C", "2a", 0.1975, 0.703, 0.3515], ["C", "2a", 0.21, 0.6032, 0.8923], ["C", "2a", 0.2804, 0.7228, 0.9507], ["H", "2a", 0.0076, 0.8418, 0.4401], ["H", "2a", -0.0114, 0.472, 0.3003], ["H", "2a", 0.0217, 0.1422, 0.3561], ["H", "2a", 0.0955, 0.4131, 0.423], ["H", "2a", 0.1915, 0.5438, 0.091], ["H", "2a", 0.2161, 0.4635, 0.6729], ["H", "2a", 0.2543, 0.138, 0.6742], ["H", "2a", 0.2354, 0.2497, 0.7955], ["H", "2a", 0.38, 0.0384, 0.2768], ["H", "2a", 0.3922, 0.6325, 0.3742], ["H", "2a", 0.4012, 0.8557, 0.577], ["H", "2a", 0.3812, 0.0751, -0.0014], ["H", "2a", 0.43, 0.173, 0.4379], ["H", "2a", 0.4809, 0.8828, 0.4707], ["H", "2a", 0.4678, 0.2783, 0.9565], ["O", "2a", 0.0856, 0.9791, 0.5905], ["O", "2a", 0.251, 0.7708, 0.2809], ["O", "2a", 0.4162, 0.9468, 0.4253], ["O", "2a", 0.4245, 0.3125, 0.2666], ["O", "2a", 0.432, 0.3059, 0.4457], ["O", "2a", 0.4496, 0.9948, 0.8169], ["N", "2a", 0.0172, 0.9935, 0.2068], ["N", "2a", 0.1307, 0.8794, 0.9551], ["N", "2a", 0.335, 0.4384, 0.8804], ["N", "2a", 0.3926, 0.3746, 0.2041], ["N", "2a", 0.4916, 0.6882, 0.0018]], "relaxed_in": "r²SCAN+rVV10", "starting_structure": "a measured one from the Crystallography Open Database"}, "ground_state": {"method": "r²SCAN+rVV10", "program": "dft", "energy_above_hull_meV_per_atom": 288, "band_gap_eV": 2.16, "magnetic_order": "none"}, "notes_on_the_results": {"notes": ["Spin–orbit coupling doesn't change the gap in r²SCAN on this structure, and so is taken not to change HSE06's.", "The remaining notes are on the crystal's structure and ground state.", "Its volume ends 6% smaller than in the measured structure from which it began. The calculation leaves out thermal and zero-point expansion."]}, "run_times": {"this_property": ["HSE06 single point with band energies (74 atoms, 18 k-points, bands at 6 k-points): 48 s on 32 vCPUs (AMD EPYC).", "r²SCAN single point, 2 runs (74 atoms): 14 s (18 k-points) and 27 s (64 k-points) on 16 vCPUs (AMD EPYC).", "r²SCAN single point with band energies, 3 runs (74 atoms, 18 k-points): from 20 s (bands at 17 k-points) to 37 s (bands at 51 k-points) on 16 vCPUs (AMD EPYC), summing to 89 s.", "r²SCAN+SOC single point with band energies (74 atoms, 18 k-points, with a search for the band edges over many further k-points): 3.2 min on 16 vCPUs (AMD EPYC).", "Together these used 1.9 vCPU-hours.", "Of these, the runs added for a study of the band edges with spin–orbit coupling (methods run: r²SCAN, r²SCAN+SOC) used 87 vCPU-minutes.", "A calculation may also rest on runs that weren't added for it."]}}